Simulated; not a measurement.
{"material": "amorphous SiO₂/largely crystalline HfO₂ with an oxide layer of 50% Be and 50% Ge", "family": "dipole layers between amorphous silica and largely crystalline hafnia", "design": {"dopant": "Be", "codopant": "Ge", "share": 50}, "added_cations_1e14_per_cm2": {"Be": 3.63, "Ge": 3.63}, "method": "Learned potentials made this structure. NEP89 quenched the two films, and PET-MAD relaxed them, and then, with every mass set to 25 u, melted the middle of the stack at 5000 K, held it at 3200 K for 4.5 ps, cooled it to 1400 K in 9 ps and then to 100 K, and relaxed it. r²SCAN at 500 eV (PAW, Γ point, dipole correction) then relaxed it for up to 12 steps, towards 0.12 eV/Å. Atoms tagged 0 stayed where the potentials put them, and those tagged 2 moved as one body. The undoped stacks' and crystalline oxides' values were calculated beforehand in the DFT code, with the same PAW files. A threshold shift is the vacuum step of a blank, which is the same stack with a layer of HfO₂, less this stack's.", "check_against_measurements": "This method missed its check: for six elements, differences between mean shifts were 0.32 V off, where 0.25 was allowed and predicting no change gives 0.44. That supports a large change's direction, and not its size. The other quantities are unchecked. No measured shift was compared for Be. No measured shift was compared for Ge.", "limits": "There is no silicon channel, gate metal or fixed charge, and the layer was put at the interface by hand. The potentials have no explicit long-range electrostatics. PET-MAD's energies favour large dipoles more than r²SCAN's do, so it probably exaggerates differences between layers. The slab's free faces can set its gap. The melt's height is fixed by an assumed volume for each oxide, which the added thickness mostly repeats.", "note": "This is one small glass. Its step scatters from glass to glass by 0.6 to 1.2 V, depending on the layer, so only the mean of many is a prediction. A state's shares are as the DFT code divides it among the atoms, and another division would give other shares.", "zero_of_the_shifts": "The blank only adds HfO₂ to HfO₂, which should shift nothing, yet its vacuum step lies 0.26 ± 0.05 V from that of the stack with no layer, for an unknown cause. So the zero of these shifts is unsure by about that much, and those from the blank were mostly more negative than the measured ones.", "threshold_shift_of_all_cells_V": {"mean": 0.158, "standard_error": 0.072, "cells": 126, "mean_from_the_stack_with_no_layer": 0.423}, "r2SCAN": {"vacuum_step_hafnia_less_silica_eV": -1.638, "slab_gap_eV": 3.939, "highest_filled_state_shares": {"O": 0.94, "Si": 0.04, "Hf": 0.0, "Ge": 0.0, "Be": 0.02}, "lowest_empty_state_shares": {"O": 0.45, "Si": 0.0, "Hf": 0.5, "Ge": 0.05, "Be": 0.0}, "threshold_shift_V": -0.285, "largest_force_left_eV_per_angstrom": 0.093, "dopants": {"Be": {"effective_coordination_number": 2.87, "oxygen_bond_angstrom": 1.558, "share_of_its_oxygens_on_Si": 0.45, "share_of_its_oxygens_on_Hf": 0.55}, "Ge": {"effective_coordination_number": 4.18, "oxygen_bond_angstrom": 1.763, "share_of_its_oxygens_on_Si": 0.38, "share_of_its_oxygens_on_Hf": 0.44}}, "Si_O_Si_bridges": 41, "oxygens_on_one_Si": 14, "O_O_bonds": 0}, "structure_from_the_learned_potentials": {"cell_angstrom": [10.5, 10.5, 28.0], "elements": "O O O O O Si O Si O O O O Si O Si O Si O Si O O O O Si O Si Si Si O Si O O O Si O Si Si O Si Si O O Si O O Si O Si O O O O O O O Si Si O O O O Si O O O O O O Si O O Si O O O O Hf O Hf Hf Hf Hf O O O O O O O Hf O O O O O O Hf O Hf Hf O O O O O O Hf O O O O Hf O Hf O O O Hf O Hf O O O O Hf O O O O O Hf Hf Hf O O Hf Hf O O Hf O Hf Hf Hf Ge Be Be O O Ge Ge O Be O O O O O O O O O Ge Be", "tags": "11101000101010011001111111101001000111111101001000110011101000000100001011211122222121222121112122121111212211212121222222112212221211111211211211111111111111111111", "positions_angstrom": [[3.369, 1.925, 9.766], [2.522, 7.452, 9.427], [4.952, 7.219, 10.252], [7.817, 4.798, 7.788], [0.709, 4.262, 11.586], [1.522, 1.25, 6.038], [5.402, 3.393, 7.531], [4.64, 0.647, 6.169], [4.894, 2.015, 12.118], [2.52, 8.545, 5.218], [3.874, 4.925, 9.504], [1.077, 5.396, 6.518], [4.234, 0.652, 9.191], [9.558, 6.74, 7.75], [8.636, 4.002, 6.632], [9.504, 1.05, 9.245], [2.624, 6.647, 13.08], [3.071, 0.876, 5.924], [10.462, 2.067, 8.391], [3.354, 4.017, 16.916], [1.52, 5.739, 13.906], [7.411, 6.513, 9.561], [4.215, 2.074, 14.464], [10.443, 5.326, 13.906], [8.49, 4.138, 11.281], [1.952, 8.859, 14.688], [5.954, 1.059, 11.461], [1.106, 8.886, 5.935], [6.155, 5.613, 11.863], [4.436, 5.568, 5.536], [0.708, 10.421, 5.475], [0.883, 2.779, 9.571], [4.964, 9.688, 5.535], [10.241, 6.297, 6.33], [1.336, 2.779, 5.432], [8.139, 2.703, 11.843], [3.539, 6.415, 10.148], [6.689, 0.095, 12.549], [1.929, 1.978, 10.56], [9.936, 0.627, 10.788], [2.833, 6.116, 11.573], [9.816, 5.555, 9.785], [2.011, 4.146, 6.064], [2.625, 7.9, 15.809], [1.316, 8.785, 7.562], [4.153, 4.334, 8.016], [1.065, 0.583, 10.829], [5.995, 3.208, 6.007], [0.04, 7.7, 5.552], [4.352, 5.691, 7.157], [9.697, 6.007, 12.608], [8.314, 8.896, 13.999], [7.597, 3.036, 5.901], [9.241, 5.176, 5.663], [3.031, 10.087, 9.236], [9.854, 5.011, 11.285], [6.428, 6.836, 10.794], [9.753, 3.099, 7.373], [7.062, 8.02, 11.661], [5.626, 4.54, 5.142], [3.855, 8.33, 7.456], [4.02, 8.399, 5.827], [4.667, 7.1, 5.09], [5.421, 1.825, 5.403], [1.115, 1.322, 7.583], [5.351, 0.187, 10.246], [2.792, 3.655, 7.418], [5.012, 0.698, 7.753], [2.661, 8.774, 8.479], [3.067, 4.83, 5.022], [2.242, 2.412, 12.182], [8.626, 5.834, 8.718], [2.729, 8.464, 18.552], [9.248, 1.063, 14.792], [2.288, 1.993, 22.976], [2.685, 5.545, 19.176], [4.061, 10.078, 18.674], [8.545, 2.592, 18.751], [7.538, 8.39, 22.549], [2.286, 5.804, 21.454], [0.538, 8.392, 22.552], [0.538, 3.14, 22.551], [7.538, 6.917, 21.161], [8.0, 8.023, 18.673], [0.537, 9.642, 20.967], [4.076, 6.565, 13.774], [0.538, 1.669, 21.162], [5.789, 7.245, 22.975], [0.538, 4.392, 20.969], [5.393, 4.358, 16.418], [9.286, 9.684, 22.923], [6.72, 6.693, 14.55], [5.564, 8.852, 18.027], [10.434, 3.642, 13.859], [9.287, 1.993, 22.975], [9.433, 0.16, 19.386], [4.038, 8.39, 22.553], [7.537, 1.668, 21.161], [3.473, 3.778, 18.987], [5.787, 5.804, 21.453], [8.465, 7.756, 16.209], [5.431, 3.538, 18.349], [1.607, 2.916, 18.439], [7.121, 1.995, 10.828], [2.287, 7.244, 22.978], [0.443, 7.619, 17.873], [5.786, 0.555, 21.451], [9.287, 7.243, 22.977], [5.754, 0.498, 19.377], [1.763, 2.287, 15.6], [4.035, 4.39, 20.97], [0.807, 9.363, 18.838], [7.537, 9.641, 20.966], [2.658, 6.765, 17.392], [4.036, 9.64, 20.968], [1.113, 5.364, 16.838], [2.285, 9.685, 22.926], [2.287, 0.555, 21.452], [0.538, 6.918, 21.162], [9.288, 0.556, 21.45], [5.787, 1.994, 22.976], [5.787, 4.436, 22.928], [5.372, 4.326, 14.305], [9.072, 5.456, 18.93], [7.537, 3.14, 22.552], [4.038, 1.668, 21.163], [0.397, 8.928, 15.017], [4.037, 6.917, 21.165], [7.535, 4.391, 20.968], [2.284, 4.435, 22.928], [7.458, 4.202, 18.905], [9.288, 5.804, 21.453], [7.434, 9.904, 18.778], [0.259, 0.078, 17.298], [3.806, 0.734, 17.087], [10.29, 1.807, 18.376], [6.444, 7.065, 17.853], [9.287, 4.434, 22.925], [2.175, 0.343, 19.35], [8.85, 2.875, 15.115], [5.788, 9.686, 22.925], [9.295, 9.825, 15.715], [9.62, 6.323, 17.172], [4.037, 3.14, 22.553], [7.886, 9.347, 12.367], [3.69, 2.167, 12.963], [0.93, 3.245, 12.646], [2.642, 10.323, 14.626], [7.545, 2.87, 13.356], [5.645, 5.881, 13.512], [3.163, 1.204, 15.545], [6.865, 2.949, 15.716], [6.184, 2.958, 14.238], [9.528, 5.493, 15.232], [9.51, 1.805, 11.854], [2.148, 8.184, 13.206], [7.976, 0.022, 17.041], [7.197, 5.236, 17.083], [4.667, 6.249, 16.961], [10.137, 3.092, 16.738], [9.218, 9.766, 11.294], [6.051, 5.899, 19.379], [1.488, 3.616, 16.722], [7.88, 7.585, 14.777]]}, "structure_after_r2SCAN": {"cell_angstrom": [10.5, 10.5, 28.0], "elements": "O O O O O Si O Si O O O O Si O Si O Si O Si O O O O Si O Si Si Si O Si O O O Si O Si Si O Si Si O O Si O O Si O Si O O O O O O O Si Si O O O O Si O O O O O O Si O O Si O O O O Hf O Hf Hf Hf Hf O O O O O O O Hf O O O O O O Hf O Hf Hf O O O O O O Hf O O O O Hf O Hf O O O Hf O Hf O O O O Hf O O O O O Hf Hf Hf O O Hf Hf O O Hf O Hf Hf Hf Ge Be Be O O Ge Ge O Be O O O O O O O O O Ge Be", "tags": "11101000101010011001111111101001000111111101001000110011101000000100001011211122222121222121112122121111212211212121222222112212221211111211211211111111111111111111", "positions_angstrom": [[3.389, 1.932, 9.729], [2.536, 7.448, 9.429], [4.987, 7.234, 10.235], [7.817, 4.798, 7.788], [0.809, 4.322, 11.548], [1.522, 1.25, 6.038], [5.402, 3.393, 7.531], [4.64, 0.647, 6.169], [4.956, 2.114, 12.055], [2.52, 8.545, 5.218], [3.893, 4.935, 9.502], [1.077, 5.396, 6.518], [4.26, 0.65, 9.196], [9.558, 6.74, 7.75], [8.636, 4.002, 6.632], [9.518, 1.051, 9.25], [2.751, 6.679, 13.09], [3.071, 0.876, 5.924], [10.462, 2.067, 8.391], [3.527, 4.031, 16.925], [1.643, 5.786, 13.921], [7.436, 6.544, 9.56], [4.327, 2.118, 14.428], [10.571, 5.361, 13.918], [8.587, 4.178, 11.328], [2.109, 8.891, 14.684], [6.014, 1.137, 11.436], [1.106, 8.886, 5.935], [6.254, 5.672, 11.875], [4.436, 5.568, 5.536], [0.708, 10.421, 5.475], [0.894, 2.783, 9.564], [4.964, 9.688, 5.535], [10.241, 6.297, 6.33], [1.336, 2.779, 5.432], [8.232, 2.733, 11.851], [3.575, 6.428, 10.142], [6.739, 0.178, 12.544], [1.96, 1.984, 10.537], [9.982, 0.638, 10.785], [2.929, 6.137, 11.592], [9.828, 5.581, 9.784], [2.011, 4.146, 6.064], [2.754, 7.913, 15.804], [1.316, 8.785, 7.562], [4.153, 4.334, 8.016], [1.111, 0.584, 10.808], [5.995, 3.208, 6.007], [0.04, 7.7, 5.552], [4.352, 5.691, 7.157], [9.812, 6.045, 12.629], [8.38, 8.977, 13.991], [7.597, 3.036, 5.901], [9.241, 5.176, 5.663], [3.079, 10.06, 9.262], [9.939, 5.065, 11.29], [6.464, 6.888, 10.79], [9.753, 3.099, 7.373], [7.06, 8.106, 11.645], [5.626, 4.54, 5.142], [3.855, 8.33, 7.456], [4.02, 8.399, 5.827], [4.667, 7.1, 5.09], [5.421, 1.825, 5.403], [1.115, 1.322, 7.583], [5.413, 0.242, 10.237], [2.792, 3.655, 7.418], [5.012, 0.698, 7.753], [2.661, 8.774, 8.479], [3.067, 4.83, 5.022], [2.306, 2.433, 12.15], [8.626, 5.834, 8.718], [2.887, 8.508, 18.538], [9.412, 1.106, 14.801], [2.452, 2.005, 22.989], [2.87, 5.579, 19.184], [4.221, 10.122, 18.672], [8.756, 2.636, 18.82], [7.701, 8.403, 22.562], [2.45, 5.816, 21.467], [0.701, 8.404, 22.565], [0.701, 3.152, 22.564], [7.701, 6.93, 21.174], [8.163, 8.048, 18.65], [0.7, 9.654, 20.98], [4.195, 6.578, 13.796], [0.702, 1.681, 21.175], [5.952, 7.258, 22.988], [0.702, 4.404, 20.982], [5.562, 4.404, 16.432], [9.449, 9.697, 22.936], [6.842, 6.754, 14.575], [5.724, 8.894, 18.055], [10.581, 3.677, 13.842], [9.45, 2.005, 22.988], [9.604, 0.177, 19.397], [4.202, 8.402, 22.566], [7.7, 1.68, 21.174], [3.661, 3.813, 18.998], [5.95, 5.816, 21.466], [8.655, 7.8, 16.177], [5.615, 3.589, 18.362], [1.786, 2.96, 18.465], [7.202, 2.061, 10.823], [2.45, 7.256, 22.991], [0.592, 7.646, 17.885], [5.95, 0.567, 21.464], [9.451, 7.256, 22.99], [5.91, 0.534, 19.39], [1.91, 2.309, 15.635], [4.199, 4.402, 20.983], [0.96, 9.391, 18.846], [7.7, 9.653, 20.978], [2.803, 6.802, 17.406], [4.199, 9.652, 20.981], [1.265, 5.386, 16.858], [2.448, 9.698, 22.939], [2.45, 0.567, 21.465], [0.701, 6.931, 21.175], [9.451, 0.568, 21.463], [5.951, 2.007, 22.989], [5.95, 4.448, 22.941], [5.549, 4.374, 14.322], [9.246, 5.49, 18.965], [7.701, 3.152, 22.565], [4.201, 1.68, 21.176], [0.548, 8.99, 14.983], [4.2, 6.929, 21.178], [7.698, 4.403, 20.981], [2.448, 4.447, 22.941], [7.642, 4.238, 18.924], [9.451, 5.817, 21.466], [7.595, 9.93, 18.783], [0.415, 0.093, 17.301], [3.983, 0.784, 17.084], [10.476, 1.83, 18.396], [6.579, 7.1, 17.875], [9.45, 4.446, 22.938], [2.323, 0.376, 19.356], [9.026, 2.914, 15.122], [5.951, 9.698, 22.938], [9.451, 9.863, 15.715], [9.764, 6.357, 17.188], [4.201, 3.152, 22.566], [7.914, 9.41, 12.364], [3.779, 2.226, 12.94], [1.057, 3.319, 12.618], [2.826, 10.34, 14.638], [7.683, 2.881, 13.38], [5.775, 5.936, 13.529], [3.32, 1.242, 15.538], [7.04, 3.006, 15.749], [6.384, 3.034, 14.275], [9.671, 5.489, 15.257], [9.584, 1.819, 11.851], [2.308, 8.224, 13.202], [8.145, 0.065, 17.061], [7.376, 5.296, 17.111], [4.819, 6.287, 16.976], [10.303, 3.106, 16.761], [9.253, 9.786, 11.293], [6.212, 5.928, 19.401], [1.657, 3.645, 16.748], [7.996, 7.665, 14.78]]}, "run_times": ["melt and quench of 2 cells with the learned potential PET-MAD, 64 runs (164 atoms): 3,076 to 6,267 s each on 4 vCPUs (AMD EPYC).", "r²SCAN relaxation, 128 runs (164 atoms): 103 to 547 s each on 16 vCPUs (AMD EPYC, Intel Xeon).", "HSE06 single point, 4 runs (164 atoms): 415 to 1,285 s each on 16 vCPUs (AMD EPYC, Intel Xeon)."]}